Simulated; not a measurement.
{"step": "AlCl* → Al* + Cl*", "face": "Ni(111)", "about": "Part of a network of reactions for the thermal atomic layer deposition of Ni on itself. The slab was cut from the crystal at rev-vdW-DF2's lattice (a = 3.497 Å), and is 6.1 Å thick, with its lowest 50% of atoms held. It's a magnet in rev-vdW-DF2, with up to 0.7 μB on an atom, and the learned potentials that proposed its structures take no spin. In rev-vdW-DF2's tests of this slab with Cl, CO and an adatom, a finer k-mesh than the energies' moved an energy of adsorption by up to 0.01 eV (0.8%), a wider cell (where the site was the same) by 0.007 eV (0.4%), and more held layers by 0.01 eV (0.6%), where the percentages are of those energies' mean size. r²SCAN+rVV10 makes the clean slab a stronger magnet than rev-vdW-DF2 does (0.81 μB an atom against 0.65), and can stand apart on it: counted from CH₄ and H₂, it puts a C atom 0.48 eV higher, against at most 0.13 on the pure metals without spin.", "method": "Plane-wave PAW DFT in our DFT code. rev-vdW-DF2 made the structures and vibrations, from starts that learned potentials proposed, and r²SCAN+rVV10, optB88-vdW and RPBE are single points on those structures. optB88-vdW is close kin to rev-vdW-DF2, so their agreement shows little, and RPBE has no dispersion, so it binds large fragments too weakly. A star marks what is adsorbed. Each fragment is alone in its cell on a clean face, where a film that grows is crowded and rough. Energies are electronic, with no zero-point energy unless they say so. The slab is Ni64, with its lowest 32 atoms held, in a cell of 0.85 nm² by 22.5 Å, with a dipole correction. Its k-mesh is 2×2 shifted for structures and 3×3 shifted for energies, which are extrapolated from a Gaussian smearing of 0.2 eV. Each energy had a search for lower electronic states. rev-vdW-DF2's also tested for a magnet, and the other methods have spin only where it found one. Wavenumbers are with the slab held still, so by the reduced mass the stretch of a bond to one of its atoms is too low, by up to about half where that atom is much the lighter. Reactants and products are each at their lowest found, and apart, from runs that aren't among those timed here. Free molecules and solids were relaxed in rev-vdW-DF2 too, in cells and meshes of their own, and each method has one cutoff for them and the slab. Atoms count as bonded within 1.22 times the sum of their covalent radii plus 0.1 Å, and hollows of different stacking aren't told apart.", "search": "The learned potential PET-MAD began 18 scans and 40 guesses with the bonds half made, and refined the lowest, which it also tried at 24 other places. Another learned potential climbed from 32 copies of the lowest tops. DFT tried 4 of the lowest paths, and a lower one may exist. Moves between sites and conformers are taken to be faster than the step. One calculator jumped between all these structures, which is the likely cause of any warning on its trajectory's energy.", "known_errors": ["Against 15 barriers of small molecules on Ru, Rh, Ir and NiAl, derived from measurements (three are those of functionals that match molecular beams, one of them RPBE), the mean absolute error was 0.41 eV (46% of the mean size) in rev-vdW-DF2, 0.50 (55%) in r²SCAN+rVV10, 0.35 (39%) in optB88-vdW and 0.16 (18%) in RPBE. On average rev-vdW-DF2 put the 7 from the gas 0.56 eV (77%) too low, the 5 splittings on the surface 0.29 eV (31%) too low and the 3 recombinations 0.28 eV (22%) too high. In rev-vdW-DF2, 29 differences between them of over 0.2 eV (0.87 on average) were 58% off, and 86% had the right sign. So rev-vdW-DF2 missed our pass mark (0.2 eV and 25%, with differences under 50% off and 85% right in sign). RPBE met it. Trends between faces are barely tested. No measured case had a halogen, a precursor or a large ligand, or was on Mo or a silicide.", "In all 26 whole reactions that were checked against tabulated enthalpies (of metal halides, carbonyls and RuO₄), all four methods put the way from the gaseous precursor to the film too far uphill, by a mean 1.6 to 1.9 eV a molecule (47% to 57% of the mean size). Their spread doesn't show this error, and how it's shared among the steps is unknown.", "A random 162 steps were searched again on PET-MAD alone, about three times as hard and from another seed. In rev-vdW-DF2 its top was over 0.1 eV lower (about 14% of a typical barrier) in 24, and that much higher in 11. Only 10 of the lower ones were converged saddles that lead to the products, and those were at most 0.5 eV lower.", "As a test of the program alone, VASP made r²SCAN+rVV10 single points on the same structures for 1099 steps of smaller fragments without spin. Its barriers differed from our DFT code's by a mean 0.004 eV (0.6% of their mean size), and by at most 0.03."], "outcome": "The top is a saddle that was converged on DFT's forces, with a negative curvature along its mode. DFT relaxations from its two sides gave the structures before and after it. Those could stop at 0.05 eV/Å, so either may be a shelf and no true minimum.", "top_above_the_reactants_eV": {"rev-vdW-DF2": 0.85, "r²SCAN+rVV10": 0.86, "optB88-vdW": 0.88, "RPBE": 1.25, "range": "0.40 eV, 42% of their mean size (0.03 eV without RPBE)"}, "top_above_the_free_molecule_eV": {"rev-vdW-DF2": -2.09, "r²SCAN+rVV10": -2.44, "optB88-vdW": -2.03, "RPBE": -1.25, "range": "1.19 eV, 61% of their mean size (0.41 eV without RPBE)", "signs": "agree"}, "reaction_energy_eV": {"rev-vdW-DF2": 0.54, "r²SCAN+rVV10": 0.47, "optB88-vdW": 0.59, "RPBE": 1.0, "range": "0.53 eV, 82% of their mean size (0.12 eV without RPBE)", "signs": "agree"}, "rates": {"about": "By transition-state theory, at kT/h over the highest in free energy of the top and the two sides, with no tunnelling, diffusion or count of equivalent paths. Where two fragments meet, a constant is per site, and is to be multiplied by both coverages. The adsorbate's atoms vibrate harmonically on a rigid slab, with imaginary modes and those under 50 cm⁻¹ raised to that, which understates the entropy of what is loosely bound.", "°C": [200, 300, 400], "forward": {"rev-vdW-DF2_zero_point_change_to_the_top_eV": -0.02, "rev-vdW-DF2_prefactor_over_the_top_at_300_°C_per_s": "2.5e+12", "log10_rate_constant_per_s": {"rev-vdW-DF2": [3.5, 5.1, 6.2], "r²SCAN+rVV10": [3.5, 5.0, 6.2], "optB88-vdW": [3.3, 4.9, 6.0], "RPBE": [-0.7, 1.6, 3.3], "range": [4.2, 3.5, 2.9], "range_without_RPBE": [0.2, 0.2, 0.2]}}, "backward": {"rev-vdW-DF2_zero_point_change_to_the_top_eV": -0.02, "rev-vdW-DF2_prefactor_over_the_top_at_300_°C_per_s": "1.1e+13", "log10_rate_constant_per_s": {"rev-vdW-DF2": [9.9, 10.4, 10.8], "r²SCAN+rVV10": [9.0, 9.7, 10.3], "optB88-vdW": [10.1, 10.6, 11.0], "RPBE": [10.6, 11.1, 11.4], "range": [1.6, 1.4, 1.1], "range_without_RPBE": [1.1, 0.9, 0.7]}}, "from_the_gas": {"about": "Of an ideal gas that is trapped at every collision, and then either leaves or takes this step, on 15 sites a nm².", "collisions_per_site_and_s_at_10_Pa": [10000.0, 9300.0, 8600.0], "log10_chance_per_collision": {"rev-vdW-DF2": [0.0, 0.0, 0.0], "r²SCAN+rVV10": [0.0, 0.0, 0.0], "optB88-vdW": [0.0, 0.0, 0.0], "RPBE": [0.0, 0.0, 0.0], "range": [0.0, 0.0, 0.0], "range_without_RPBE": [0.0, 0.0, 0.0]}}}, "in_rev-vdW-DF2": {"apart": {"AlCl*": "Al to 3 Ni", "Al*": "Al to 3 Ni", "Cl*": "Cl to 3 Ni"}, "along_the_path": {"before": {"eV_against_the_top_on_the_structures_mesh": -0.84, "parting_Al1–Cl2_Å": 2.09, "bonded": "Al to 3 Ni"}, "top": {"eV_against_the_top_on_the_structures_mesh": 0.0, "parting_Al1–Cl2_Å": 2.67, "bonded": "Al to 3 Ni; Cl to 2 Ni"}, "after": {"eV_against_the_top_on_the_structures_mesh": -0.27, "parting_Al1–Cl2_Å": 3.91, "bonded": "Al to 3 Ni; Cl to 3 Ni"}}, "at_the_top": {"bonds_to_the_slab_Å": {"Al1–Ni(s)": [2.33, 2.34, 2.49], "Cl2–Ni(s)": [2.33, 2.38]}, "own_bonds_Å": {"Al1–Cl2": 2.67}, "bader_charge_e": 0.52, "bader_charges_e": {"Al1": 1.1, "Cl2": -0.58}, "work_function_eV": {"clean": 5.33, "with_it": 4.93}, "d_band_centre_of_the_bonded_atoms_when_clean_eV": -1.46, "moment_of_the_cell_μB": {"clean": 41.45, "with_it": 40.67}, "largest_move_of_a_slab_atom_Å": 0.12, "wavenumbers_cm-1": "53i 57 89 143 198 261", "structure_Å": "Al1 0.00 0.00 1.85; Cl2 -1.56 2.15 2.08; Ni(s) -1.04 -0.97 0.00; Ni(s) 1.46 -0.93 0.07; Ni(s) 0.28 1.24 -0.10; Ni(s) -2.26 1.20 0.07; Ni(s) -1.00 3.35 0.10"}}, "notes": ["No barrier was sought between the gas and its adsorbed state."], "run_times": ["a search for a fragment's poses with the learned potential PET-MAD (66 atoms): 145 s on 16 vCPUs (AMD EPYC).", "a search for a step's saddles with the learned potential PET-MAD (66 atoms): 839 s on 16 vCPUs (AMD EPYC).", "rev-vdW-DF2 search for a saddle and its ends in our DFT code, with the learned potential PET-MAD choosing the steps, 2 runs (66 atoms): 1,065 to 2,872 s each on 16 vCPUs (AMD EPYC, Intel Xeon).", "rev-vdW-DF2 relaxation of a slab in our DFT code (64 atoms): 78 s on 16 vCPUs (AMD EPYC).", "rev-vdW-DF2 single point on a slab in our DFT code, with a search for lower electronic states, 3 runs (64 to 66 atoms): 145 to 203 s each on 16 vCPUs (AMD EPYC, Intel Xeon).", "r²SCAN+rVV10 single point on a slab in our DFT code, with a search for lower electronic states, 2 runs (64 to 66 atoms): 550 to 1,182 s each on 16 vCPUs (Intel Xeon).", "optB88-vdW single point on a slab in our DFT code, with a search for lower electronic states, 2 runs (64 to 66 atoms): 158 to 536 s each on 16 vCPUs (AMD EPYC, Intel Xeon).", "RPBE single point on a slab in our DFT code, with a search for lower electronic states, 2 runs (64 to 66 atoms): 162 to 316 s each on 16 vCPUs (AMD EPYC, Intel Xeon).", "searches for saddles and their ends with a learned potential, and not DFT (66 atoms): 20 s on one shared H100.", "rev-vdW-DF2 force constants of an adsorbate by finite differences in our DFT code (66 atoms): 514 s on 16 vCPUs (Intel Xeon)."]}